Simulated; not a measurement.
{"formula": "Tl2RhBr6", "space_group": "Fm-3m", "property": "orbital make-up of the electronic states", "method": {"name": "r²SCAN+rVV10, with Löwdin's projections of the states", "program": "our DFT code", "known_error": "In our tests on 61 crystals, our DFT code and VASP agreed within 0.05 eV on a centre and 1 point on a share nine times in ten, but another choice of orbitals often changes a share by 10 to 60% of itself, and typically moves a centre by 0.1 eV, or by 0.3 for an early metal's d and 0.7 for a metal's p."}, "notes": ["Our DFT code projects the states on free atoms' orbitals, made orthogonal by Löwdin's method, and our own script averages over energy, so counts and shares are approximate.", "A shell's centre is the mean energy of the middle 80% of its filled states, over all its element's atoms, and its marks are the means around their 10% and 90% points. Its count includes its share of the bonds, so a formally empty shell has one too.", "Energies are from the Fermi level, and states are counted down to −12 eV, or −17 for Tl 6s, Tl 6p and Br 4p. A shell may have gaps between its marks, so its centre is a mean and needn't be a level. Weight in a distant band can pull a mark far out, and the centre too.", "Densities of states are of both spins, and are converged to about 5%, except beside narrow peaks and in dips. Those at the Fermi level are averaged over about 0.1 eV, so beside a steep edge they take in its tail.", "The rest of the states lies in shells that aren't named, such as most elements' outer s, or in no orbital, as between the atoms. Most metals' empty p shells aren't projected on, so their neighbours' counts and shares take in part of that weight.", "These states are calculated without spin–orbit coupling, which would split Br 4p and Tl 6p.", "The remaining notes are on the crystal's structure and ground state.", "Without a U, r²SCAN+rVV10 can turn an insulating oxide or halide with moments into a metal.", "The magnetic orders were compared without spin–orbit coupling, which is strong on Rh, and can change which is lowest.", "r²SCAN+rVV10 can give a metal moments that are too large, or that the real one lacks, and can choose the wrong order."], "caution": "The crystal's structure or ground state is in some doubt; see the notes after the results.", "values": {"filled_shells": {"Tl 6s": {"electrons_per_atom": 2.0, "centre_eV": -3.46, "lower_mark_eV": -4.8, "upper_mark_eV": -0.7}, "Tl 6p": {"electrons_per_atom": 0.8, "centre_eV": null, "lower_mark_eV": null, "upper_mark_eV": -0.7}, "Rh 4d": {"electrons_per_atom": 7.6, "centre_eV": -2.62, "lower_mark_eV": -4.3, "upper_mark_eV": -0.3}, "Br 4p": {"electrons_per_atom": 5.2, "centre_eV": -1.86, "lower_mark_eV": -4.2, "upper_mark_eV": -0.4}}, "states_at_the_fermi_level_per_eV_per_atom": 0.77, "mean_states_per_eV_per_atom_in_ranges_from_the_fermi_level": {"−1.5 to 0 eV": 1.39, "−0.3 to 0 eV": 1.29, "0 to 0.3 eV": 0.37, "0 to 1.5 eV": 0.08}, "shares_at_the_fermi_level_percent": {"Br 4p": 57, "Rh 4d": 37, "Tl 6s": 4, "Tl 6p": 2, "the rest": 1}, "states_at_the_fermi_level_per_eV_per_atom_of_its_element": {"Tl 6s": 0.13, "Tl 6p": 0.054, "Rh 4d": 2.55, "Br 4p": 0.66}}, "structure": {"cell": {"a": 10.082}, "sites": [["Tl", "8c", 0.25, 0.25, 0.25], ["Rh", "4a", 0, 0, 0], ["Br", "24e", 0.2443, 0, 0]], "relaxed_in": "r²SCAN+rVV10", "starting_structure": "a calculated one from the Alexandria database"}, "ground_state": {"method": "r²SCAN+rVV10", "program": "our DFT code", "energy_above_hull_meV_per_atom": 39, "magnetic_order": "ferromagnetic"}, "notes_on_the_results": {"notes": ["Part of Tl 6p lies far down, among the s bands, which pull its lower mark down to −14.4 eV, and can pull its centre too, which comes out at −4.47 eV, so neither is given as a value.", "Within 1.5 eV of the Fermi level the density of states, per eV and atom and averaged over about 0.1 eV, is highest (2.35) at −0.65 eV. It stays above half of that from −1.08 to −0.12 eV. Unaveraged, it is under 0.002, as in a gap or a very light band, from about +0.18 to +1.28 eV.", "The remaining notes are on the crystal's structure and ground state.", "The Rh ions lie on a symmetry axis and, by a rough count from the net moment, may have their d level partly filled. Uniform strains that split it led to no clearly lower state, but no run started from a Jahn–Teller distortion that alternates from ion to ion. So r²SCAN+rVV10 could have missed a gap that needs such a distortion, or an order of the orbitals or charges."]}, "run_times": {"this_property": ["Our DFT code, r²SCAN+rVV10 single point with density of states (9 atoms, 6×6×6 k-mesh, 11×11×11 k-mesh for the density of states, spin-polarised): 23 s on 16 vCPUs (Intel Xeon)."]}}